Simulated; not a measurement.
{"formula": "InGa5Sn4", "space_group": "P4/mmm", "property": "relaxed structure and formation energy", "method": {"name": "r²SCAN", "program": "dft", "known_error": "On alloys and other crystals with few anions or none in our tests, it missed measured formation enthalpies by 0.05 eV per atom and volumes by 1.5% on average. Its competing phases and elements may have used any of our builds. Put on one zero, their energies agreed within 0.13 meV per atom in nine of ten, but about one magnetic run in fifty ended in another state."}, "notes": ["A learned potential took the relaxation's first steps, and DFT finished it. No distortion of lower symmetry was looked for, except any that an order of spins or orbitals brings, so the crystal may be unstable against one.", "The values with spin–orbit coupling rest on a further run, with no atom moved. All the others leave it out.", "The hull is built from a list of measured and predicted phases of these elements, in the same method. Most of those were relaxed by a learned potential and then loosely by DFT, which in a few left the potential's cell as it was.", "The states at the Fermi level are averaged over about 0.1 eV.", "A label such as Ga1 counts that element's sites, in the structure's order.", "The formation energy is relative to tetragonal In, α-Ga and grey Sn.", "Our list of phases has no other structure of this formula, so none was compared.", "r²SCAN puts grey tin, the reference for Sn, about 0.1 eV per atom too far below white tin, the metal (against the real difference in Mehl et al., arXiv:2010.07168). So a metal's formation energy can be about 0.1 eV too high for each Sn atom, as our fit to measured intermetallics also finds, with a wide scatter. That changes its energy above the hull only where elemental Sn is a competing phase."], "values": {"formation_energy_eV_per_atom": 0.201, "energy_above_hull_meV_per_atom": 201, "cohesive_energy_eV_per_atom": 2.76, "band_gap_eV": 0.0, "states_at_fermi_level_per_eV_per_atom": 0.46, "unenhanced_sommerfeld_coefficient_mJ_per_K2_per_mol_of_atoms": 1.08, "density_g_per_cm3": 6.86, "volume_Å3_per_atom": 22.7, "magnetic_order": "none", "formation_energy_with_spin_orbit_eV_per_atom": 0.203, "band_gap_with_spin_orbit_eV": 0.0, "states_at_fermi_level_with_spin_orbit_per_eV_per_atom": 0.46, "dimensions_of_bonding": 3, "is_polar": false, "nearest_neighbours_Å": {"Ga–Sn": 3.08, "In–Ga": 3.14}, "neighbours": {"In": "8 Ga at 3.14 Å and 2 Sn at 3.20 Å", "Ga1": "8 Sn at 3.12 Å and 2 Ga at 3.22 Å", "Ga2": "4 Sn at 3.08 Å, 2 Ga at 3.13 and 3.32 Å and 4 In at 3.14 Å", "Ga3": "8 Sn at 3.10 Å and 2 Ga at 3.13 and 3.22 Å", "Sn1": "8 Ga (4 at 3.08 and 4 at 3.10 Å), 1 Sn at 3.18 Å and 1 In at 3.20 Å", "Sn2": "8 Ga (4 at 3.10 and 4 at 3.12 Å) and 2 Sn at 3.18 and 3.25 Å"}, "shortest_distances_of_other_pairs_Å": {"In–In": 3.76}, "lowest_mixture_of_other_formulas": [{"formula": "Ga", "share_of_atoms": 0.5}, {"formula": "Sn", "share_of_atoms": 0.4}, {"formula": "In", "share_of_atoms": 0.1}], "energy_above_that_mixture_meV_per_atom": 201}, "structure": {"cell": {"a": 3.764, "c": 16.018}, "sites": [["In", "1a", 0, 0, 0], ["Ga", "1d", 0.5, 0.5, 0.5], ["Ga", "2h", 0.5, 0.5, 0.1036], ["Ga", "2h", 0.5, 0.5, 0.2989], ["Sn", "2g", 0, 0, 0.2], ["Sn", "2g", 0, 0, 0.3986]], "relaxed_in": "r²SCAN", "before_relaxation": {"source": "a calculated one from the Alexandria database", "space_group": "P4/mmm", "cell": {"a": 3.695, "c": 17.055}, "sites": [["In", "1a", 0, 0, 0], ["Ga", "1d", 0.5, 0.5, 0.5], ["Ga", "2h", 0.5, 0.5, 0.101], ["Ga", "2h", 0.5, 0.5, 0.3004], ["Sn", "2g", 0, 0, 0.1984], ["Sn", "2g", 0, 0, 0.3988]]}}, "notes_on_the_results": {"notes": ["No moments survive from a start with parallel spins."]}, "run_times": {"relaxation_and_ground_state": ["The learned potential PET-MAD, first guess at the structure, which DFT may not use (10 atoms): 11 s on 4 vCPUs (AMD EPYC).", "r²SCAN single point, 3 runs (10 atoms): from 9 s (243 k-points, light settings) to 15 s (243 k-points, spin-polarised, light settings) on 4 vCPUs (AMD EPYC), summing to 37 s.", "r²SCAN relaxation, 3 runs (10 atoms): from 8 s (196 k-points, 2 steps) to 28 s (392 k-points, 13 steps) on 16 vCPUs (AMD EPYC), summing to 54 s.", "r²SCAN single point with band energies (10 atoms, 256 k-points, bands at 124 k-points): 8 s on 16 vCPUs (AMD EPYC).", "r²SCAN single point with density of states (10 atoms, 98 k-points, 784-point k-mesh for the density of states): 18 s on 4 vCPUs (AMD EPYC).", "r²SCAN+SOC single point with density of states (10 atoms, 98 k-points, 784-point k-mesh for the density of states): 22 s on 16 vCPUs (AMD EPYC).", "Together these used 27 vCPU-minutes."]}}